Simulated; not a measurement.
{"formula": "ZrTaMn2Ir2Al2", "space_group": "P-4m2", "property": "magnetic ground state among collinear orders", "method": {"name": "r²SCAN", "program": "dft", "known_error": "On metals of V to Ni other than oxides and halides in our tests, it told rightly whether a magnet has a net moment or is an antiferromagnet in 82 of 96, made strong magnets' net moments 14% too large on average, and gave moments to 13 of 22 that have no magnetic order. Its competing phases and elements may have used any of our builds. Put on one zero, their energies agreed within 0.13 meV per atom in nine of ten, but about one magnetic run in fifty ended in another state."}, "notes": ["The moments are spins alone, and a site's is that within a sphere whose radius is about 0.4 of its atom's shortest bond.", "The values with spin–orbit coupling rest on a further run, with no atom moved and the spins started along c. All the others leave it out.", "Plain r²SCAN's moments in the antiferromagnetic metals that we tested were about right where the measured ones are large, but 1 to 2 μB too high where those are about 2 μB or less. Plain r²SCAN also gives moments, small or large, to many metals that have no magnetic order."], "caution": "Some of these results are doubtful; see the notes after them.", "values": {"magnetic_order": "antiferromagnetic", "kind_of_order_is_decided_in_this_method": true, "net_moment_μB_per_formula_unit": 0.0, "site_moments_μB": {"Mn": [3.55, -3.55], "Ir": [0.06, -0.06]}, "with_spin_orbit": {"sizes_of_spin_moments_μB": {"Mn": 3.54}}, "without_it_on_the_same_k_points": {"sizes_of_spin_moments_μB": {"Mn": 3.55}}, "list_of_orders": [{"order": "the ground state's order (spins opposed in half of the Mn–Mn pairs at 4.37 Å, all at 4.60 Å and none at 6.49 Å)", "energy_meV_per_magnetic_atom": -190}, {"order": "spins opposed in 3/4 of the Mn–Mn pairs at 4.37 Å, half at 4.60 Å and none at 6.49 Å", "energy_meV_per_magnetic_atom": -178}, {"order": "spins opposed in 3/4 of the Mn–Mn pairs at 4.37 Å, half at 4.60 Å and all at 6.49 Å", "energy_meV_per_magnetic_atom": -140}, {"order": "spins opposed in half of the Mn–Mn pairs at 4.37 Å, half at 4.60 Å and none at 6.49 Å", "energy_meV_per_magnetic_atom": -91}, {"order": "parallel spins", "energy_meV_per_magnetic_atom": 0}]}, "structure": {"cell": {"a": 4.426, "c": 6.315}, "sites": [["Zr", "1a", 0, 0, 0], ["Ta", "1c", 0.5, 0.5, 0.5], ["Mn", "2g", 0, 0.5, 0.258], ["Ir", "2g", 0, 0.5, 0.7395], ["Al", "1b", 0.5, 0.5, 0], ["Al", "1d", 0, 0, 0.5]], "relaxed_in": "r²SCAN", "starting_structure": "a calculated one from the Open Quantum Materials Database"}, "ground_state": {"method": "r²SCAN", "program": "dft", "energy_above_hull_meV_per_atom": 85}, "notes_on_the_results": {"notes": ["By their coarse meshes of k-points, the list's energies can be several meV off.", "Spins are opposed in all of the Mn–Mn pairs at 4.37 Å and in none at 4.43 Å. The spins form alternating (001) layers, 3.1 to 3.3 Å apart.", "This is the lowest state found from eight collinear starts. The list's distances and energies, per Mn, are from rougher runs with fewer k-points, on the structure relaxed from parallel spins. With the two compared states relaxed and with the full k-points, this state lies 198 meV per Mn below parallel spins. The list leaves out further states, from −85 up."]}}